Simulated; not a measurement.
{"series": "Binding of C₃H₃N₂⁻, to give Cu(I) with n × imidazole, at a net charge of +1 − n", "what_changes": "the number of ligands, n", "about": "These values are gathered from the members' own records, and the series may have further members that aren't given here. A pair of members is compared in the methods that have both. The methods disagree on it if two put it in opposite orders, each by more than any stated margin, and it's otherwise too close to tell if one is within that margin. Signs are counted likewise. A percentage is null where the mean size is within the margin. Agreement between methods doesn't show that they're right.", "quantities": [{"quantity": "log₁₀ K of binding, with 12 outer waters", "methods_and_checks": ["Single points in def2-TZVPD and SMD water, with any CCSD(T) in a local approximation (DLPNO) and near its basis limit, on B3LYP-D4's structures and vibrations of the lowest forms that a learned potential proposed, at 25 °C. Any CCSD(T) has ωB97M-V's outer waters. All methods share their arrangements, which scatter by about 6 kJ/mol a solute, so small differences between members may be chance. Against 553 binding constants that were measured, or follow from measured constants, ωB97M-V's values with 12 outer waters were 2.5 powers of ten off on average (50% of their mean size), with a mean error of +1.8. The other methods' average misses were: PBE0-D3(BJ) 3.3, r²SCAN-D4 2.9, CCSD(T) 2.5 (on 131). Between like-charged cases that differ only in the ion or the ligand, the 2741 changes were off by 67% of their measured mean size, and 92% of the 1754 of a power of ten or more had the right sign. Within one oxidation state, the 2708 changes were off by 67% of their measured mean size, and 92% of the 1736 of a power of ten or more had the right sign. The check of ωB97M-V, whose marks were 2 powers of ten, 50% and 85%, was missed."], "members": [{"member": "n = 1", "note": "[Cu(H₂O)₄]⁺ + C₃H₃N₂⁻ ⇌ [Cu(C₃H₄N₂)(OH)] + 3 H₂O.", "ωB97M-V": 11.6, "PBE0-D3(BJ)": 13.2, "r²SCAN-D4": 14.2, "CCSD(T)": 16.6}, {"member": "n = 2", "note": "[Cu(C₃H₄N₂)(OH)] + C₃H₃N₂⁻ ⇌ [Cu(C₃H₃N₂)₂]⁻ + H₂O.", "ωB97M-V": 4.4, "PBE0-D3(BJ)": 4.2, "r²SCAN-D4": 3.5, "CCSD(T)": 5.2}], "agreement": {"margin": 0.5, "all methods": {"on_each_member's_sign": {"agree": 2, "disagree": 0}, "on_each_pair's_order": {"agree": 1, "disagree": 0}}, "PBE0-D3(BJ) against ωB97M-V": {"on_each_member's_sign": {"agree": 2, "disagree": 0}, "on_each_pair's_order": {"agree": 1, "disagree": 0}, "mean_difference": 0.7, "mean_absolute_difference_as_percent_of_the_mean_size": 11.2, "mean_absolute_difference_in_changes_between_members_as_percent_of_their_mean_size": 25.0}, "r²SCAN-D4 against ωB97M-V": {"on_each_member's_sign": {"agree": 2, "disagree": 0}, "on_each_pair's_order": {"agree": 1, "disagree": 0}, "mean_difference": 0.85, "mean_absolute_difference_as_percent_of_the_mean_size": 21.9, "mean_absolute_difference_in_changes_between_members_as_percent_of_their_mean_size": 48.6}, "CCSD(T) against ωB97M-V": {"on_each_member's_sign": {"agree": 2, "disagree": 0}, "on_each_pair's_order": {"agree": 1, "disagree": 0}, "mean_difference": 2.9, "mean_absolute_difference_as_percent_of_the_mean_size": 36.3, "mean_absolute_difference_in_changes_between_members_as_percent_of_their_mean_size": 58.3}}}, {"quantity": "log₁₀ K of binding, with no outer waters", "methods_and_checks": ["Single points in def2-TZVPD and SMD water, with any CCSD(T) in a local approximation (DLPNO) and near its basis limit, on B3LYP-D4's structures and vibrations of the lowest forms that a learned potential proposed, at 25 °C. Each species' form was chosen by ωB97M-V, allowing for outer waters, and so needn't be its lowest without them, or in another method. Against 553 binding constants that were measured, or follow from measured constants, ωB97M-V's values with no outer waters were 9.3 powers of ten off on average (185% of their mean size), with a mean error of +9.3. The other methods' average misses were: PBE0-D3(BJ) 10.0, r²SCAN-D4 10.1, LC-ωPBE-D3(BJ) 10.4, CCSD(T) 9.1 (on 188). Between like-charged cases that differ only in the ion or the ligand, the 2741 changes were off by 121% of their measured mean size, and 93% of the 1754 of a power of ten or more had the right sign. Within one oxidation state, the 2708 changes were off by 120% of their measured mean size, and 93% of the 1736 of a power of ten or more had the right sign. The check of ωB97M-V, whose marks were 2 powers of ten, 50% and 85%, was missed."], "members": [{"member": "n = 1", "note": "[Cu(H₂O)₄]⁺ + C₃H₃N₂⁻ ⇌ [Cu(C₃H₄N₂)(OH)] + 3 H₂O.", "ωB97M-V": 18.1, "PBE0-D3(BJ)": 20.1, "r²SCAN-D4": 21.6, "LC-ωPBE-D3(BJ)": 22.1, "CCSD(T)": 23.1}, {"member": "n = 2", "note": "[Cu(C₃H₄N₂)(OH)] + C₃H₃N₂⁻ ⇌ [Cu(C₃H₃N₂)₂]⁻ + H₂O.", "ωB97M-V": 7.3, "PBE0-D3(BJ)": 7.9, "r²SCAN-D4": 7.4, "LC-ωPBE-D3(BJ)": 7.4, "CCSD(T)": 8.0}], "agreement": {"margin": 0.5, "all methods": {"on_each_member's_sign": {"agree": 2, "disagree": 0}, "on_each_pair's_order": {"agree": 1, "disagree": 0}}, "PBE0-D3(BJ) against ωB97M-V": {"on_each_member's_sign": {"agree": 2, "disagree": 0}, "on_each_pair's_order": {"agree": 1, "disagree": 0}, "mean_difference": 1.3, "mean_absolute_difference_as_percent_of_the_mean_size": 10.2, "mean_absolute_difference_in_changes_between_members_as_percent_of_their_mean_size": 13.0}, "r²SCAN-D4 against ωB97M-V": {"on_each_member's_sign": {"agree": 2, "disagree": 0}, "on_each_pair's_order": {"agree": 1, "disagree": 0}, "mean_difference": 1.8, "mean_absolute_difference_as_percent_of_the_mean_size": 14.2, "mean_absolute_difference_in_changes_between_members_as_percent_of_their_mean_size": 31.5}, "LC-ωPBE-D3(BJ) against ωB97M-V": {"on_each_member's_sign": {"agree": 2, "disagree": 0}, "on_each_pair's_order": {"agree": 1, "disagree": 0}, "mean_difference": 2.05, "mean_absolute_difference_as_percent_of_the_mean_size": 16.1, "mean_absolute_difference_in_changes_between_members_as_percent_of_their_mean_size": 36.1}, "CCSD(T) against ωB97M-V": {"on_each_member's_sign": {"agree": 2, "disagree": 0}, "on_each_pair's_order": {"agree": 1, "disagree": 0}, "mean_difference": 2.85, "mean_absolute_difference_as_percent_of_the_mean_size": 22.4, "mean_absolute_difference_in_changes_between_members_as_percent_of_their_mean_size": 39.8}}}, {"quantity": "the product's shortest bond from the centre to that ligand, in Å", "methods_and_checks": ["B3LYP-D4 in C-PCM water, with no outer waters. Each species' form was chosen by ωB97M-V, allowing for outer waters, and so needn't be its lowest without them, or in another method."], "members": [{"member": "n = 1", "note": "In [Cu(C₃H₄N₂)(OH)].", "B3LYP-D4": 1.888}, {"member": "n = 2", "note": "In [Cu(C₃H₃N₂)₂]⁻.", "B3LYP-D4": 1.878}]}]}